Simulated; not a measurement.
{"formula": "ScCrO4", "space_group": "C222_1", "property": "relaxed structure and formation energy", "method": {"name": "r²SCAN+U (U = 1 eV on Cr)", "program": "dft", "known_error": "On oxides and halides with a U in our tests, it missed measured formation enthalpies by 0.03 eV per atom and volumes by 1% on average. Its competing phases and elements may have used any of our builds. Put on one zero, their energies agreed within 0.13 meV per atom in nine of ten, but about one magnetic run in fifty ended in another state."}, "notes": ["A learned potential took the relaxation's first steps, and DFT finished it. No distortion of lower symmetry was looked for, except any that an order of spins or orbitals brings, so the crystal may be unstable against one.", "The hull is built from a list of measured and predicted phases of these elements, in the same method. Most of those were relaxed by a learned potential and then loosely by DFT, which in a few left the potential's cell as it was.", "The energies of the metals with a U, and of O₂, F₂ and Cl₂, each have a shift that is fitted to measured formation enthalpies.", "A label such as O1 counts that element's sites, in the structure's order.", "The formation energy is relative to hcp Sc (ferromagnetic in r²SCAN, unlike the real metal; the moments lower that metal by about 40 meV per Sc atom), Cr's fitted energy and O₂'s fitted energy.", "r²SCAN+U can choose the wrong magnetic order, or give one to a crystal that really has none.", "With a U, an order of the d orbitals can distort a crystal far more than it really does."], "caution": "Some of these results are doubtful; see the notes after them.", "structure": {"cell": {"a": 5.645, "b": 8.278, "c": 6.522}, "sites": [["Sc", "4a", 0.0019, 0, 0], ["Cr", "4b", 0, 0.3612, 0.25], ["O", "8c", 0.0029, 0.2524, 0.0388], ["O", "8c", 0.2391, 0.0232, 0.7479]], "relaxed_in": "r²SCAN+U (U = 1 eV on Cr)", "before_relaxation": {"source": "a calculated one from the Alexandria database", "space_group": "Cmcm", "cell": {"a": 5.67, "b": 8.638, "c": 6.663}, "sites": [["Sc", "4a", 0, 0, 0], ["Cr", "4c", 0, 0.3562, 0.25], ["O", "8f", 0, 0.2366, 0.0503], ["O", "8g", 0.2413, 0.9713, 0.25]]}}, "values": {"formation_energy_eV_per_atom": -2.62, "energy_above_hull_meV_per_atom": 85, "band_gap_eV": 0.21, "gap_is_direct": false, "least_direct_gap_eV": 0.44, "density_g_per_cm3": 3.51, "volume_Å3_per_atom": 12.7, "magnetic_order": "ferromagnetic", "kind_of_order_is_decided_in_this_method": false, "net_moment_μB_per_formula_unit": 1.0, "dimensions_of_bonding": 3, "is_polar": false, "nearest_neighbours_Å": {"Cr–O": 1.65, "Sc–O": 2.1}, "neighbours": {"Sc": "6 O (2 at 2.10, 2 at 2.12 and 2 at 2.13 Å) [ScO₆ octahedron, angles 79 to 102°]", "Cr": "4 O (2 at 1.65 and 2 at 1.76 Å) [CrO₄ tetrahedron, angles 106 to 114°]", "O1": "1 Cr at 1.65 Å and 1 Sc at 2.10 Å (Cr–O–Sc 130°)", "O2": "1 Cr at 1.76 Å and 2 Sc at 2.12 and 2.13 Å"}, "shortest_distances_of_other_pairs_Å": {"Sc–Sc": 3.26, "Sc–Cr": 3.41, "Cr–Cr": 3.99}, "lowest_mixture_of_other_formulas": [{"formula": "Sc2Cr3O12", "space_group": "R32", "share_of_atoms": 0.472, "formation_energy_eV_per_atom": -2.308, "structure_is_from": "our own calculations"}, {"formula": "Sc2O3", "space_group": "Ia-3", "share_of_atoms": 0.278, "formation_energy_eV_per_atom": -3.946, "structure_is_from": "the Materials Project"}, {"formula": "CrO2", "space_group": "P4_2/mnm", "share_of_atoms": 0.25, "formation_energy_eV_per_atom": -2.077, "structure_is_from": "the Materials Project"}], "energy_above_that_mixture_meV_per_atom": 85}, "notes_on_the_results": {"notes": ["The crystal's structure is within 0.1 Å of space group Cmcm.", "The crystal's relaxation began in space group Cmcm with 12 atoms in the primitive cell, and didn't keep that symmetry.", "Through its 6 O, Sc shares edges with 2 Sc, and corners with 6 Cr. Through its 4 O, Cr shares corners with 6 Sc.", "Another structure of this formula, one built by analogy with a form of ScVO₄, in space group I4_1/amd, lies 27 meV per atom below the crystal. That structure has a formation energy of −2.647 eV per atom and 11.6 Å³ per atom, and is listed with 12 atoms in its primitive cell. On its own mesh of k-points, that structure's gap is 0.3 eV in r²SCAN+U (a full calculation may find another magnetic order, and a gap that differs by about 1 eV).", "The magnetic order is undecided, since the lowest states are too close to rank with confidence.", "The gap depends on the order: in r²SCAN+U and on the same k-points, another state, with opposed spins and no net moment, has a gap that is 0.21 eV wider.", "Occupations of the d shells' natural orbitals, out of 1 for each spin, with U = 1 eV on Cr: Cr, majority 0.95, 0.45, 0.42 × 2, 0.37 and minority 0.38, 0.37, 0.34, 0.32, 0.25.", "The electrons with a U may settle in several states, and this is the lowest that a search found in this cell. The orbitals with a U have less symmetry than the starting structure, and the atoms were free to follow.", "The band gap is indirect, from the zone-boundary point k = (0.5, 0.5, 0) to Γ. Both edges of the gap belong to the majority spin. The least direct gap within one spin lies at the zone-boundary point k = (0.5, 0.5, 0). Here k is in the reciprocal axes of the conventional cell.", "In our tests on oxides of tetravalent or pentavalent Cr, so narrow a gap in r²SCAN with a U was typically a quarter of HSE06's. So it may be several times too narrow, though the only one that we could set against measurement was too wide."]}, "run_times": {"relaxation_and_ground_state": ["The learned potential PET-OMat, first guess at the structure, which DFT may not use (12 atoms): 13 s on 4 vCPUs (AMD EPYC).", "r²SCAN+U single point, 17 runs (12 atoms): from 9 s (144 k-points, light settings) to 34 s (180 k-points, spin-polarised, light settings) on 4 vCPUs (AMD EPYC), summing to 5.7 min.", "r²SCAN+U single point, 15 runs (spin-polarised): from 13 s (12 atoms, 144 k-points, light settings) to 3.1 min (48 atoms, 120 k-points) on 16 vCPUs (AMD EPYC), summing to 9.5 min.", "r²SCAN+U search for the lowest filling of the orbitals, 3 runs (12 atoms, 3×3×3 k-mesh, spin-polarised, light settings): 12 s to 3.6 min each on 4 vCPUs (AMD EPYC), summing to 5.5 min.", "r²SCAN+U relaxation, 7 runs (spin-polarised): from 11 s (12 atoms, 144 k-points, 2 steps) to 4.7 min (48 atoms, 36 k-points, 10 steps) on 16 vCPUs (AMD EPYC), summing to 7.9 min.", "r²SCAN+U single point with band energies, 2 runs (12 atoms, 480 k-points, spin-polarised): 26 s (bands at 10 k-points) and 33 s (bands at 145 k-points) on 16 vCPUs (AMD EPYC).", "Together these used 5.7 vCPU-hours."]}}